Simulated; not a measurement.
{"formula": "PdTeS", "space_group": "P3m1", "property": "orbital make-up of the electronic states", "method": {"name": "r²SCAN+rVV10, with Löwdin's projections of the states", "program": "our DFT code", "known_error": "In our tests on 61 crystals, our DFT code and VASP agreed within 0.05 eV on a centre and 1 point on a share nine times in ten, but another choice of orbitals often changes a share by 10 to 60% of itself, and typically moves a centre by 0.1 eV, or by 0.3 for an early metal's d and 0.7 for a metal's p."}, "notes": ["Our DFT code projects the states on free atoms' orbitals, made orthogonal by Löwdin's method, and our own script averages over energy, so counts and shares are approximate.", "A shell's centre is the mean energy of the middle 80% of its filled states, over all its element's atoms, and its marks are the means around their 10% and 90% points. Its count includes its share of the bonds, so a formally empty shell has one too.", "Energies are from the Fermi level, and states are counted down to −12 eV, or −17 for Te 5s, Te 5p and S 3p. A shell may have gaps between its marks, so its centre is a mean and needn't be a level. Weight in a distant band can pull a mark far out, and the centre too.", "Densities of states are of both spins, and are converged to about 5%, except beside narrow peaks and in dips. Those at the Fermi level are averaged over about 0.1 eV, so beside a steep edge they take in its tail.", "The rest of the states lies in shells that aren't named, such as most elements' outer s, or in no orbital, as between the atoms. Most metals' empty p shells aren't projected on, so their neighbours' counts and shares take in part of that weight.", "These states are calculated without spin–orbit coupling, which would split Te 5p."], "structure": {"cell": {"a": 3.82, "c": 4.837}, "sites": [["Pd", "1a", 0, 0, 0], ["Te", "1b", "1/3", "2/3", 0.2992], ["S", "1c", "2/3", "1/3", 0.7559]], "relaxed_in": "r²SCAN+rVV10", "starting_structure": "a calculated one from the Alexandria database"}, "values": {"filled_shells": {"Pd 4d": {"electrons_per_atom": 8.9, "centre_eV": -3.95, "lower_mark_eV": -5.8, "upper_mark_eV": -2.2}, "Te 5s": {"electrons_per_atom": 1.9, "centre_eV": -11.77, "lower_mark_eV": -13.2, "upper_mark_eV": -6.1}, "Te 5p": {"electrons_per_atom": 3.8, "centre_eV": -3.83, "lower_mark_eV": -6.4, "upper_mark_eV": -1.1}, "S 3p": {"electrons_per_atom": 4.6, "centre_eV": -3.64, "lower_mark_eV": -6.2, "upper_mark_eV": -1.1}}, "states_at_the_fermi_level_per_eV_per_atom": 0.38, "mean_states_per_eV_per_atom_in_ranges_from_the_fermi_level": {"−1.5 to 0 eV": 0.42, "−0.3 to 0 eV": 0.3, "0 to 0.3 eV": 0.46, "0 to 1.5 eV": 0.55}, "shares_at_the_fermi_level_percent": {"Te 5p": 43, "S 3p": 24, "Pd 4d": 24, "Te 5s": 2, "the rest": 7}, "states_at_the_fermi_level_per_eV_per_atom_of_its_element": {"Pd 4d": 0.27, "Te 5s": 0.026, "Te 5p": 0.49, "S 3p": 0.28}}, "ground_state": {"method": "r²SCAN+rVV10", "program": "our DFT code", "energy_above_hull_meV_per_atom": 54, "magnetic_order": "none"}, "notes_on_the_results": {"notes": ["Within 1.5 eV of the Fermi level the density of states, per eV and atom and averaged over about 0.1 eV, is highest (0.74) at the upper end of that range. Within 1.5 eV of the Fermi level it is lowest (0.22) at −0.45 eV."]}, "run_times": {"this_property": ["Our DFT code, r²SCAN+rVV10 single point with density of states (3 atoms, 968 k-points, 5,600-point k-mesh for the density of states): 18 s on 4 vCPUs (AMD EPYC)."]}}